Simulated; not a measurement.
{"material": "amorphous Si₉₀La₁₀ oxide", "family": "silicate glasses and oxynitrides", "design": {"base": "Si", "second": "La", "second_percent": 10, "third": null, "third_percent": 0, "fourth": null, "fourth_percent": 0, "nitrogen": 0}, "nominal_atomic_percent": {"La": 3.39, "O": 66.1, "Si": 30.51}, "method": "One cell of this glass, which learned potentials quenched from the melt and DFT then relaxed. One cell's values scatter about the glass's. Springs kept the hot anions from pairing. So fast a quench leaves more disorder than a real glass has, and the composition may really crystallise or unmix. VASP then calculated the cells in r²SCAN+rVV10 at one k-point, without spin. A cell counts as relaxed if no force is over 0.15 eV/Å. A learned potential proposes how the ions follow a strain or a field, and directions in which it slides are pinned. That can leave one cell's modulus a fifth too high. The moduli are Voigt's averages, an upper bound. Neighbours are counted within 1.32 times the cation's usual distance to its three nearest anions, and their means are over the cations. The mean bond length averages each kind of bond's median. The formation energy is from the elements' crystals and molecules, whose runs had their own cutoff and k-meshes, with no correction. The electrons' responses are plain r²SCAN's. The spectrum is of independent electrons on a finer mesh, with the empty bands raised by HSE06's shift. Tauc's line is fitted where α is 30,000 to 200,000 per cm, and no gap is given where it ends well below the cells' lowest transitions. The index is at 633 nm, from ε∞ in a finite field, with that spectrum's dispersion.", "check_against_measurements": {"summary": "Against measurements on dense films and bulk glasses of oxides and oxynitrides, this method's mean error, and its root-mean-square error in a change, were: density 1% low and 5% (45 cases); Young's modulus 18% low and 21% (29 cases); index 1% high and 3% (34 cases); dielectric constant κ 3% low and 37% (76 cases); Tauc gap 13% low and 23% (31 cases, and 1 with no value). Over amorphous materials of all sorts, they were 1% high and 2% for 50 bond lengths, and 1% high and 13% for 53 coordination numbers. No formation energy or thermal conductivity was compared.", "properties": {"density": {"bar": "met", "least_change_taken_as_resolved": "12%"}, "Young's modulus": {"bar": "missed, with an error in a change of 21% (23% among films), against a bar of 11% and 64% for predicting no change", "least_change_taken_as_resolved": "26%"}, "refractive index": {"bar": "missed, with an error in a change of 4.1% among films, against a bar of 3.5% and 19% for predicting no change", "least_change_taken_as_resolved": "7%"}, "dielectric constant κ": {"bar": "missed, with an error in a change of 37% (45% among films), against a bar of 15% and 90% for predicting no change", "least_change_taken_as_resolved": "57%"}, "Tauc gap": {"bar": "missed, with an error in a change of 23%, against a bar of 9% and 39% for predicting no change", "least_change_taken_as_resolved": "26%"}, "mean bond length": {"bar": "missed, with an error in a change of 2.7% among films, against a bar of 2% and 22% for predicting no change", "least_change_taken_as_resolved": "4%"}, "mean coordination number": {"bar": "missed, with an error in a change of 13% (15% among films), against a bar of 10% and 69% for predicting no change", "least_change_taken_as_resolved": "17%"}}}, "atoms_in_the_cell": {"La": 4, "O": 68, "Si": 31}, "density_g_per_cm3": 2.77, "youngs_modulus_gpa": 61.62, "mean_coordination": 4.171, "mean_bond_length_angstrom": 1.741, "formation_energy_ev_per_atom": -3.067, "bulk_modulus_gpa": 39.376, "shear_modulus_gpa": 24.863, "failures": [], "structure_from_the_learned_potential": {"cubic_cell_side_angstrom": 11.475, "positions_angstrom": {"La": [[6.774, 1.96, 1.454], [8.868, 0.235, 4.0], [1.899, 6.733, 10.546], [1.569, 3.077, 8.847]], "O": [[5.403, 1.47, 11.16], [10.031, 10.51, 5.601], [2.315, 11.457, 0.532], [8.276, 7.373, 2.284], [4.264, 10.34, 4.791], [3.677, 1.432, 2.392], [7.033, 2.029, 3.921], [7.959, 3.82, 8.238], [0.824, 2.015, 5.429], [6.588, 10.159, 5.856], [9.784, 0.144, 8.634], [6.906, 11.376, 2.365], [0.586, 0.775, 7.629], [7.193, 6.634, 6.931], [6.081, 9.154, 3.361], [6.828, 9.161, 0.925], [4.434, 3.796, 10.437], [2.372, 10.739, 3.025], [11.301, 9.679, 7.825], [0.574, 11.226, 9.964], [7.725, 3.699, 10.981], [4.573, 6.325, 7.402], [0.816, 4.515, 10.552], [8.031, 1.49, 7.017], [9.177, 8.392, 6.76], [5.141, 1.503, 5.797], [4.792, 11.108, 7.58], [9.738, 5.819, 6.642], [0.05, 1.319, 0.595], [0.048, 10.121, 0.736], [5.324, 7.896, 5.476], [7.305, 10.816, 8.352], [11.265, 8.613, 2.882], [8.922, 6.996, 8.889], [11.147, 2.514, 3.09], [8.019, 1.601, 9.633], [2.919, 1.787, 9.946], [0.079, 8.157, 5.755], [3.533, 3.872, 1.523], [9.074, 8.236, 11.312], [10.056, 5.826, 10.888], [1.836, 10.996, 5.592], [2.397, 8.624, 4.634], [9.07, 1.616, 1.793], [5.032, 2.08, 8.487], [2.185, 6.506, 6.161], [5.839, 8.673, 7.908], [10.882, 11.295, 3.06], [5.862, 4.65, 0.984], [4.744, 3.298, 3.866], [11.361, 4.375, 4.937], [9.167, 9.807, 1.948], [2.449, 5.023, 8.301], [1.26, 7.243, 1.149], [8.257, 4.885, 1.739], [1.069, 6.597, 3.812], [9.158, 3.436, 5.834], [2.109, 3.351, 3.636], [10.51, 3.633, 0.869], [7.457, 6.289, 10.982], [2.894, 1.523, 7.003], [3.8, 6.093, 0.014], [10.049, 3.42, 9.766], [9.025, 5.518, 4.158], [2.556, 7.632, 8.574], [6.545, 3.582, 5.984], [4.554, 10.507, 1.56], [10.593, 6.148, 2.178]], "Si": [[8.322, 8.622, 1.239], [4.334, 4.659, 0.335], [10.761, 4.361, 10.95], [4.476, 2.185, 10.077], [0.756, 11.419, 0.092], [0.386, 7.156, 2.446], [2.688, 10.169, 4.493], [1.402, 7.458, 5.138], [10.805, 9.985, 2.183], [10.558, 2.178, 1.599], [11.303, 11.112, 8.539], [5.867, 2.602, 4.844], [2.933, 6.416, 7.611], [10.533, 9.239, 6.412], [3.484, 2.993, 2.867], [1.542, 0.896, 6.324], [9.068, 5.998, 2.617], [7.875, 3.117, 6.768], [8.745, 6.947, 7.282], [7.321, 4.99, 0.429], [8.442, 3.155, 9.636], [6.127, 10.192, 7.447], [6.045, 10.078, 2.019], [8.284, 0.603, 8.377], [4.494, 1.195, 7.24], [5.723, 7.337, 6.957], [8.896, 6.873, 10.468], [9.859, 4.826, 5.365], [3.244, 11.42, 1.841], [5.551, 9.363, 4.851], [0.632, 3.099, 4.236]]}}, "structure_relaxed_by_dft": {"cubic_cell_side_angstrom": 11.466, "positions_angstrom": {"La": [[6.772, 1.99, 1.464], [8.837, 0.227, 4.003], [1.917, 6.726, 10.529], [1.558, 3.06, 8.86]], "O": [[5.401, 1.473, 11.177], [10.034, 10.514, 5.608], [2.308, 11.44, 0.517], [8.265, 7.387, 2.293], [4.262, 10.327, 4.764], [3.645, 1.413, 2.404], [7.057, 2.02, 3.948], [7.962, 3.82, 8.241], [0.837, 2.042, 5.437], [6.579, 10.151, 5.853], [9.762, 0.139, 8.605], [6.888, 11.384, 2.352], [0.575, 0.771, 7.611], [7.192, 6.61, 6.927], [6.097, 9.159, 3.348], [6.824, 9.163, 0.905], [4.439, 3.784, 10.413], [2.352, 10.699, 3.006], [11.293, 9.664, 7.823], [0.551, 11.248, 9.951], [7.742, 3.707, 10.979], [4.568, 6.292, 7.369], [0.83, 4.504, 10.568], [8.002, 1.489, 7.015], [9.162, 8.385, 6.739], [5.13, 1.5, 5.792], [4.763, 11.08, 7.564], [9.747, 5.811, 6.662], [0.061, 1.341, 0.603], [0.027, 10.138, 0.735], [5.334, 7.883, 5.458], [7.276, 10.804, 8.358], [11.259, 8.62, 2.881], [8.927, 7.013, 8.887], [11.151, 2.525, 3.095], [8.017, 1.596, 9.64], [2.924, 1.766, 9.933], [0.075, 8.134, 5.751], [3.531, 3.835, 1.497], [9.09, 8.233, 11.317], [10.055, 5.818, 10.873], [1.839, 11.005, 5.572], [2.394, 8.612, 4.652], [9.066, 1.619, 1.8], [5.05, 2.052, 8.488], [2.179, 6.468, 6.137], [5.825, 8.646, 7.894], [10.873, 11.308, 3.068], [5.86, 4.624, 0.978], [4.762, 3.275, 3.835], [11.356, 4.39, 4.939], [9.157, 9.816, 1.958], [2.439, 5.003, 8.292], [1.25, 7.264, 1.131], [8.243, 4.897, 1.75], [1.07, 6.593, 3.791], [9.149, 3.438, 5.838], [2.12, 3.366, 3.637], [10.497, 3.647, 0.889], [7.456, 6.295, 10.981], [2.892, 1.524, 7.013], [3.813, 6.082, 0.017], [10.062, 3.403, 9.771], [9.017, 5.535, 4.172], [2.555, 7.61, 8.538], [6.53, 3.588, 5.985], [4.542, 10.49, 1.55], [10.576, 6.156, 2.17]], "Si": [[8.318, 8.63, 1.24], [4.335, 4.639, 0.323], [10.76, 4.356, 10.955], [4.482, 2.17, 10.071], [0.747, 11.427, 0.089], [0.38, 7.161, 2.433], [2.682, 10.154, 4.484], [1.398, 7.437, 5.128], [10.795, 9.995, 2.192], [10.553, 2.188, 1.613], [11.281, 11.107, 8.523], [5.869, 2.597, 4.846], [2.931, 6.383, 7.584], [10.526, 9.227, 6.403], [3.481, 2.983, 2.857], [1.543, 0.907, 6.316], [9.055, 6.009, 2.627], [7.861, 3.118, 6.769], [8.74, 6.942, 7.28], [7.317, 4.993, 0.432], [8.448, 3.148, 9.636], [6.107, 10.171, 7.446], [6.039, 10.079, 2.002], [8.257, 0.599, 8.377], [4.49, 1.184, 7.239], [5.719, 7.311, 6.938], [8.898, 6.875, 10.464], [9.851, 4.83, 5.371], [3.229, 11.397, 1.834], [5.552, 9.353, 4.836], [0.641, 3.119, 4.237]]}}, "run_times": ["melt and quench on the learned potential PET-MAD-S 1.6 (with VASP's single points, to correct its pressure), 4 runs (98 to 103 atoms): 4,999 to 6,422 s each on 4 vCPUs (AMD EPYC, Intel Xeon).", "r²SCAN+rVV10 relaxation in VASP, 6 runs (98 to 103 atoms): 301 to 1,398 s each on 16 vCPUs (AMD EPYC, Intel Xeon).", "r²SCAN response to a field in VASP, 4 runs (98 to 100 atoms): 1,085 to 1,617 s each on 16 vCPUs (AMD EPYC, Intel Xeon).", "r²SCAN+rVV10 force constants in VASP, 4 runs (98 to 100 atoms): 487 to 1,025 s each on 16 vCPUs (AMD EPYC, Intel Xeon).", "r²SCAN+rVV10 elastic constants in VASP, 6 runs (98 to 103 atoms): 761 to 1,522 s each on 16 vCPUs (AMD EPYC, Intel Xeon).", "HSE06 levels in VASP, 4 runs (98 to 100 atoms): 157 to 402 s each on 16 vCPUs (AMD EPYC, Intel Xeon).", "r²SCAN optical spectrum in VASP, 4 runs (98 to 100 atoms): 435 to 817 s each on 16 vCPUs (AMD EPYC, Intel Xeon).", "melt and quench on the learned potential PET-MAD-S 1.6, 2 runs (98 to 100 atoms): 2,945 to 3,205 s each on 4 vCPUs (Intel Xeon)."]}